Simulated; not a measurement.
{"formula": "Ti3As2", "space_group": "Pnma", "property": "electric field gradients and quadrupole couplings", "method": {"name": "r²SCAN", "program": "dft", "known_error": "In our tests on 74 crystals, none a known magnet or with a U, 83 quadrupole couplings lay typically 10% from the measured ones, but small ones can be far off, and in four salts with nearly degenerate d orbitals Fe's Mössbauer splittings were mostly 1.6 to 3 times too large."}, "notes": ["The gradients are for atoms at rest. Vzz is the tensor's principal value of largest size. A coupling is the size of eQVzz/h, for the isotope's tabulated quadrupole moment Q (Stone, IAEA, INDC(NDS)-0833, 2021). A site's number counts its element's sites in the structure's order.", "The gradients are those of the magnetic state, whose order, uneven filling of the orbitals or slight distortion can give a site a gradient or an asymmetry that the structure's symmetry forbids. Where it makes a site's atoms differ, the largest is given. An NQR line leaves out the hyperfine field of that order, which would split it."], "caution": "Some of these results are doubtful; see the notes after them.", "values": {"sites": {"Ti1": {"Vzz_1e21_V_per_m2": -0.78, "asymmetry": 0.8, "isotope": "49Ti", "quadrupole_coupling_size_MHz": 4.66, "highest_NQR_line_MHz": 0.929}, "Ti2": {"Vzz_1e21_V_per_m2": -2.95, "asymmetry": 0.53, "isotope": "49Ti", "quadrupole_coupling_size_MHz": 17.6, "highest_NQR_line_MHz": 3.66}, "Ti3": {"Vzz_1e21_V_per_m2": -3.01, "asymmetry": 0.9, "isotope": "49Ti", "quadrupole_coupling_size_MHz": 18.0, "highest_NQR_line_MHz": 3.51}, "As1": {"Vzz_1e21_V_per_m2": 5.18, "asymmetry": 0.03, "Vzz_axis": "towards a neighbouring Ti", "isotope": "75As", "quadrupole_coupling_size_MHz": 39.0, "highest_NQR_line_MHz": 19.5}, "As2": {"Vzz_1e21_V_per_m2": -1.38, "asymmetry": 0.66, "Vzz_axis": "at 39° to its shortest bond (to Ti)", "isotope": "75As", "quadrupole_coupling_size_MHz": 10.4, "highest_NQR_line_MHz": 5.54}}}, "structure": {"cell": {"a": 9.936, "b": 3.564, "c": 9.349}, "sites": [["Ti", "4c", 0.042, 0.25, 0.1239], ["Ti", "4c", 0.2156, 0.25, 0.7944], ["Ti", "4c", 0.3709, 0.25, 0.0713], ["As", "4c", 0.3062, 0.25, 0.4997], ["As", "4c", 0.4731, 0.25, 0.8226]], "relaxed_in": "r²SCAN", "starting_structure": "a calculated one from the Alexandria database"}, "ground_state": {"method": "r²SCAN", "program": "dft", "energy_above_hull_meV_per_atom": 0, "magnetic_order": "antiferromagnetic"}, "notes_on_the_results": {"notes": ["By Löwdin's projections, As1's p orbital along the axis of Vzz holds 1.30 electrons, and the two across it 1.33 each on average; As2's p orbital along the axis of Vzz holds 1.35 electrons, and the two across it 1.33 each on average. These counts move charge from anions to cations, so they compare only between sites with like neighbours, and to about 0.03 electron. In our tests an imbalance of under 0.2 electron followed the gradient poorly.", "At Ti1, Ti2 and Ti3, a coarser mesh of k-points may change the gradient by up to a quarter, or by 0.04 × 10²¹ V/m² where it is small.", "Where the asymmetry is near 1, Vzz's sign and axis say little.", "The remaining notes are on the crystal's structure and ground state.", "Only some starts reach its moments, and DFT often gives such a metal moments that the real one lacks, so this one's may not be real."]}, "run_times": {"this_property": ["r²SCAN single point with electric field gradients, 2 runs (20 atoms, spin-polarised): 1.9 min (264 k-points) and 3.8 min (560 k-points) on 16 vCPUs (AMD EPYC).", "r²SCAN single point (20 atoms, 264 k-points, spin-polarised): 2.9 min on 16 vCPUs (AMD EPYC).", "Together these used 2.3 vCPU-hours."]}}